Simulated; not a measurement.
{"formula": "Mg3Al2N4", "space_group": "C2/c", "property": "Bader charges", "method": {"name": "r²SCAN, with Bader's analysis of the density", "program": "our DFT code", "known_error": "In our tests on over 100 crystals, our DFT code's and VASP's mean charges of an element differed by 0.01 e in the median, and by about 0.3 e at most, in perchlorates, where our DFT code's match a calculation with all the electrons."}, "notes": ["A Bader charge is not an oxidation state: in a salt it's usually smaller, and in an alloy it also counts how the atoms share the space.", "Our own script averages the atoms' charges, and gives any maximum of the density on a bond between two like atoms of a non-metal or metalloid to those atoms.", "The remaining notes are on the crystal's structure and ground state.", "The gap in r²SCAN is typically 20 to 30% too narrow, by our tests."], "structure": {"cell": {"a": 9.879, "b": 7.23, "c": 5.436, "beta": 90.19}, "sites": [["Mg", "4e", 0, 0.0986, 0.25], ["Mg", "8f", 0.1121, 0.3748, 0.0308], ["Al", "8f", 0.19, 0.1241, 0.6067], ["N", "8f", 0.1195, 0.3364, 0.4348], ["N", "8f", 0.1419, 0.0909, 0.9338]], "relaxed_in": "r²SCAN", "starting_structure": "a calculated one from the Alexandria database"}, "values": {"mean_charges_e": {"Mg": 1.7, "Al": 2.46, "N": -2.51}, "mean_basin_volumes_Å3": {"Mg": 5.0, "Al": 3.7, "N": 18.6}}, "ground_state": {"method": "r²SCAN", "program": "our DFT code", "energy_above_hull_meV_per_atom": 97, "magnetic_order": "none"}, "run_times": {"this_property": ["Our DFT code, r²SCAN single point with Bader charges (18 atoms, 192 k-points): 7 s on 16 vCPUs (AMD EPYC)."]}}